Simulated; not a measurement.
{"formula": "Ta6IrSb", "space_group": "Pm-3", "property": "orbital make-up of the electronic states", "method": {"name": "r²SCAN, with Löwdin's projections of the states", "program": "our DFT code", "known_error": "In our tests on 61 crystals, our DFT code and VASP agreed within 0.05 eV on a centre and 1 point on a share nine times in ten, but another choice of orbitals often changes a share by 10 to 60% of itself, and typically moves a centre by 0.1 eV, or by 0.3 for an early metal's d and 0.7 for a metal's p."}, "notes": ["Our DFT code projects the states on free atoms' orbitals, made orthogonal by Löwdin's method, and our own script averages over energy, so counts and shares are approximate.", "A shell's centre is the mean energy of the middle 80% of its filled states, over all its element's atoms, and its marks are the means around their 10% and 90% points. Its count includes its share of the bonds, so a formally empty shell has one too.", "Energies are from the Fermi level, and states are counted down to −12 eV, or −17 for Ta 5d, Sb 5s and Sb 5p. A shell may have gaps between its marks, so its centre is a mean and needn't be a level. Weight in a distant band can pull a mark far out, and the centre too.", "Densities of states are of both spins, and are converged to about 5%, except beside narrow peaks and in dips. Those at the Fermi level are averaged over about 0.1 eV, so beside a steep edge they take in its tail.", "The rest of the states lies in shells that aren't named, such as most elements' outer s, or in no orbital, as between the atoms. Most metals' empty p shells aren't projected on, so their neighbours' counts and shares take in part of that weight.", "These states are calculated without spin–orbit coupling, which would split Ir 5d, Sb 5p and Ta 5d."], "caution": "The crystal's structure or ground state is in some doubt; see the notes after the results.", "values": {"filled_shells": {"Ta 5d": {"electrons_per_atom": 4.1, "centre_eV": -2.5, "lower_mark_eV": -5.3, "upper_mark_eV": -0.6}, "Ir 5d": {"electrons_per_atom": 7.7, "centre_eV": -3.6, "lower_mark_eV": -4.8, "upper_mark_eV": -1.7}, "Sb 5s": {"electrons_per_atom": 1.4, "centre_eV": -11.38, "lower_mark_eV": -11.9, "upper_mark_eV": -6.3}, "Sb 5p": {"electrons_per_atom": 3.4, "centre_eV": -5.1, "lower_mark_eV": -6.9, "upper_mark_eV": -2.3}}, "states_at_the_fermi_level_per_eV_per_atom": 0.74, "mean_states_per_eV_per_atom_in_ranges_from_the_fermi_level": {"−1.5 to 0 eV": 0.68, "−0.3 to 0 eV": 0.71, "0 to 0.3 eV": 1.18, "0 to 1.5 eV": 0.61}, "shares_at_the_fermi_level_percent": {"Ta 5d": 80, "Ir 5d": 7, "Sb 5p": 2, "the rest": 10}, "states_at_the_fermi_level_per_eV_per_atom_of_its_element": {"Ta 5d": 0.79, "Ir 5d": 0.42, "Sb 5s": 0.014, "Sb 5p": 0.13}}, "structure": {"cell": {"a": 5.212}, "sites": [["Ta", "6f", 0.246, 0, 0.5], ["Ir", "1a", 0, 0, 0], ["Sb", "1b", 0.5, 0.5, 0.5]], "relaxed_in": "r²SCAN", "starting_structure": "a calculated one from the Open Quantum Materials Database"}, "ground_state": {"method": "r²SCAN", "program": "our DFT code", "energy_above_hull_meV_per_atom": 88, "magnetic_order": "none"}, "notes_on_the_results": {"notes": ["Within 1.5 eV of the Fermi level the density of states, per eV and atom and averaged over about 0.1 eV, is highest (1.45) at the lower end of that range. Within 1.5 eV of the Fermi level it is lowest (0.31) at +1.05 eV.", "The remaining notes are on the crystal's structure and ground state.", "Spin–orbit coupling takes the ground state's density of states at the Fermi level from 0.74 to 0.33 per eV per atom. So large a change may come from a sharp peak, and is then unreliable."]}, "run_times": {"this_property": ["Our DFT code, r²SCAN single point with density of states (8 atoms, 7×7×7 k-mesh, 13×13×13 k-mesh for the density of states): 41 s on 4 vCPUs (Intel Xeon)."]}}